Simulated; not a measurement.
{"formula": "CsTmSiS4", "space_group": "P2_12_12_1", "property": "band gap", "method": {"name": "HSE06, without phonons or spin–orbit coupling", "program": "our DFT code", "known_error": "In our tests on six semiconductors with 4f electrons in the core, HSE06's gap was narrower than the measured one, mostly an edge of absorption, by 0.35 eV on average and by up to 0.6."}, "notes": ["HSE06's band edges were sought on its k-mesh, at points where the ground state's bands lie at or near their edges, and where its own levels pointed to a narrower gap. So a place that symmetry doesn't fix is usually taken from those bands, and is only rough.", "Real 4f levels can lie within the gap, and absorb light below it.", "Coordinates of k are in the reciprocal axes of the conventional cell.", "The remaining notes are on the crystal's structure and ground state.", "Tm is calculated as trivalent, with its 4f electrons held in the core, so their moment and levels are left out. Its PAW file is pslibrary's, regenerated with an added f projector that was set by agreement with VASP.", "Tm's empty 4f level may really lie below the conduction band, and narrow the gap."], "values": {"band_gap_eV": 3.99, "gap_type": "indirect", "valence_top_at": "near k = (0.33, 0, 0)", "conduction_bottom_at": "zone-boundary point k = (0.5, 0, 0.5)", "least_direct_gap_eV": 4.03, "least_direct_gap_at": "zone-boundary point k = (0.5, 0, 0.5)"}, "structure": {"cell": {"a": 6.25, "b": 6.625, "c": 17.516}, "sites": [["Cs", "4a", 0.0009, 0.0104, 0.0309], ["Tm", "4a", 0.2081, 0.5185, 0.7282], ["Si", "4a", 0.2099, 0.0211, 0.3321], ["S", "4a", 0.0578, 0.5158, 0.0958], ["S", "4a", 0.0632, 0.7458, 0.8523], ["S", "4a", 0.1011, 0.2454, 0.8431], ["S", "4a", 0.1039, 0.0787, 0.2194]], "relaxed_in": "r²SCAN+rVV10", "starting_structure": "a measured one from the Crystallography Open Database"}, "ground_state": {"method": "r²SCAN+rVV10", "program": "our DFT code", "energy_above_hull_meV_per_atom": 0, "band_gap_eV": 3.33, "magnetic_order_without_4f_moments": "none"}, "notes_on_the_results": {"notes": ["At their nearest, the two edges' k-points lie 0.25 Å⁻¹ apart."]}, "run_times": {"this_property": ["Our DFT code, HSE06 single point with band energies (28 atoms, 8 k-points, bands at 6 k-points): 3.9 min on 32 vCPUs (AMD EPYC)."]}}